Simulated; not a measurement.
{"formula": "Cs2NaLaBr6", "space_group": "Fm-3m", "property": "electronic permittivity and Born charges", "method": {"name": "HSE06 perturbation theory, with the ions held, on the structure from r²SCAN+rVV10", "program": "dft", "known_error": "In our tests of HSE06 on 19 crystals without moments, the electronic permittivity was typically 2% from the measured one, and at worst 35% too low."}, "notes": ["The indices and the reflectance, at normal incidence, hold well below the gap and above the vibrations, and the polarisability is by Clausius and Mossotti's relation.", "Tensors have x along a and y in the plane of a and b, and a Born tensor is that of the atom at its site's listed position, with a row for each direction of the field.", "The remaining notes are on the crystal's structure and ground state.", "The gap of a halide in r²SCAN+rVV10 is typically 25 to 35% too narrow, by our tests."], "caution": "Some of these results are doubtful; see the notes after them.", "structure": {"cell": {"a": 11.466}, "sites": [["Cs", "8c", 0.25, 0.25, 0.25], ["Na", "4a", 0, 0, 0], ["La", "4b", 0.5, 0.5, 0.5], ["Br", "24e", 0.2471, 0, 0]], "relaxed_in": "r²SCAN+rVV10", "starting_structure": "a calculated one from the Materials Project"}, "values": {"electronic_permittivity": 2.88, "refractive_index": 1.7, "principal_refractive_indices": [1.696, 1.696, 1.696], "birefringence": 0.0, "reflectance_below_the_gap": 0.067, "electronic_polarisability_Å3_per_formula_unit": 34.6, "electronic_permittivity_tensor": [[2.88, 0, 0], [0, 2.88, 0], [0, 0, 2.88]], "born_charges_e": [{"site": "Cs", "mean": 1.33}, {"site": "Na", "mean": 1.3}, {"site": "La", "mean": 3.57}, {"site": "Br", "mean": -1.26, "tensor": [[-2.02, 0, 0], [0, -0.87, 0], [0, 0, -0.87]]}]}, "ground_state": {"method": "r²SCAN+rVV10", "program": "dft", "energy_above_hull_meV_per_atom": 24, "magnetic_order": "none"}, "notes_on_the_results": {"notes": ["The structure's stability wasn't tested in HSE06. In r²SCAN+rVV10 a vibration at Γ is imaginary, at 25i cm⁻¹."]}, "run_times": {"this_property": ["HSE06 single point (10 atoms, 2×2×2 k-mesh): 10 s on 16 vCPUs (AMD EPYC).", "HSE06 DFPT permittivity and Born charges with their ground state (10 atoms, 2×2×2 k-mesh, further k-points of its own for the field's response): 27 s on 16 vCPUs (AMD EPYC).", "Together these used 9.9 vCPU-minutes."]}}